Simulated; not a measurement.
{"formula": "CaCu4As2", "space_group": "P4_2/mnm", "property": "optical response and colour of a metal", "method": {"name": "r²SCAN", "program": "dft", "known_error": "In our tests on 21 metals, its reflectance near 633 nm missed the measured one by 4 percentage points in the median, but by 19 to 28 in copper, TiN and AuAl₂, and in an earlier test by 38 in VN."}, "notes": ["The spectrum is that of independent particles, without local fields or spin–orbit coupling. The free electrons' damping isn't calculated, but taken as 0.1 eV. The transitions between bands are smeared by 0.1 eV, and their lifetimes, which would smooth peaks and dips, are left out.", "A reflectance is a flat surface's at normal incidence, and the colour is that of its mirror reflection in daylight. They and ε are means over polarisations. The film is free-standing and has that mean ε, and the sunlight is AM1.5G. The sphere is far smaller than the wavelength, and a value for a range is a mean over photon energy.", "r²SCAN puts the filled d bands of Cu too high, so any transitions from them begin too low, in a true metal by some tenths of an eV.", "The lowest plasmon is taken as the first energy at which ε₁ rises through zero with an ε₂ under 2, or under 5 if that zero is sharp. The strongest peak of energy loss can lie far higher. Over 8 eV ε₁ often grazes zero, so the plasmon can be many eV wide, and another zero could have counted. Its energy hasn't been tested against measurement."], "values": {"unscreened_plasma_energy_of_free_electrons_eV": 3.19, "least_unscreened_plasma_energy_over_polarisations_eV": 2.61, "polarisation_of_plasmon_and_onset": "along c", "lowest_plasmon_eV": 16.02, "interband_onset_eV": null, "reflectance_percent": {"450 nm": 46, "550 nm": 52, "633 nm": 51, "650 nm": 51}, "permittivity_at_633_nm": {"ε1": 8.9, "ε2": 23}, "interband_ε2": {"0.5 eV": 11, "0.75 eV": 9.2, "1 eV": 15, "1.25 eV": 21, "1.5 eV": 14, "2 eV": 23, "3 eV": 11, "5 eV": 7.1}, "colour_CIELAB": {"L*": 77, "a*": -2, "b*": 6, "C*": 6}, "sunlight_absorbed_by_an_opaque_piece_percent": 52, "daylight_through_a_10_nm_film_percent": 23, "width_of_hyperbolic_range_eV": 0.05, "absorption_of_a_small_sphere_in_water_um2_per_um3": {"400 to 700 nm": 15, "700 to 1350 nm": 5.4}, "mean_interband_ε2_from_800_to_2500_nm": 14}, "structure": {"cell": {"a": 7.449, "c": 3.9}, "sites": [["Ca", "2a", 0, 0, 0], ["Cu", "8i", 0.1545, 0.5852, 0], ["As", "4f", 0.2818, 0.2818, 0]], "relaxed_in": "r²SCAN", "starting_structure": "a calculated one from the Alexandria database"}, "ground_state": {"method": "r²SCAN", "program": "dft", "energy_above_hull_meV_per_atom": 0, "magnetic_order": "none"}, "notes_on_the_results": {"notes": ["The free electrons' plasma energy is 3.19 eV (2.6 across c and 4.1 along c). The plasmon is given for light polarised along c, where the crystal conducts best. That polarisation's ε₁ first rises through zero at 0.95 eV, but with an ε₂ of 15 that is too damped to count as a plasmon. The lowest zero that is sharp, or has little loss, is the plasmon at 16.02 eV.", "Up to 8 eV, the mean ε₂ of the transitions between bands has local peaks of 22 at 1.2 eV and 23 at 2.0 eV. For light polarised along c, the ε₂ of the transitions between bands is already over 1 at 0.3 eV, the lowest energy that is looked at, so no onset is given. A clear window, in which it stays under 1 just above the plasmon, is looked for only where the plasmon lies under 5 eV.", "At 633 nm, depending on the polarisation, it reflects 53% across c and 48% along c, a contrast of 6 points by the unrounded values.", "Between 0.5 and 5 eV, a small sphere of it in water absorbs with its most prominent peak at 1.42 eV, where its cross-section for each volume is 8.4 μm² per μm³ and ε is 0.13 + 9.0i for the polarisation that absorbs most. By 5 eV that cross-section has risen further, to 60. The sphere's plasmon needs ε₁ near −3.5 and a small ε₂.", "From 0.70 eV to 0.75 eV the crystal is hyperbolic: ε₁ is negative for one polarisation and positive for another, and in both larger in size than ε₂. The loss matters least at 0.74 eV, where ε is 13 + 11i across c and −15 + 13i along c. Its lower end is set by the positive ε₁, and just beyond it ε is 11 + 11i across c. Its upper end is set by the negative ε₁, and just beyond it ε is −13 + 13i along c."]}, "run_times": {"this_property": ["r²SCAN single point with independent-particle optics (14 atoms, 256 k-points, 193 bands, k·p interpolation between the k-points): 4.7 min on 4 vCPUs (Intel Xeon)."]}}